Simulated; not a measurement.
{"formula": "Ag3AsS3", "space_group": "R3c", "property": "effective masses", "method": {"name": "r²SCAN without spin–orbit coupling or phonons, as the bare bands' conductivity masses, averaged over each edge's carriers at 300 K", "program": "The DFT code and BoltzTraP2 26.3.1", "known_error": "In our tests against HSE06 with spin–orbit coupling, r²SCAN's mean masses were 8% off for the electrons of 12 semiconductors and 13% off for the holes of nine, which were mostly too light."}, "notes": ["A carrier's mass is the harmonic mean over directions.", "The distance to the next band is the least at one k-point, among the states within 0.1 eV of the edge.", "Coordinates of k are in the reciprocal axes of the conventional cell.", "The remaining notes are on the crystal's structure and ground state.", "r²SCAN puts Cu's and Ag's filled d levels too high, so such a compound's gap is typically 0.6 to 1.1 eV too narrow, and can close."], "caution": "The crystal's structure or ground state is in some doubt; see the notes after the results.", "values": {"electron_mass_mₑ": 0.52, "electron_masses_by_direction_mₑ": {"in the ab plane": 0.49, "along c": 0.6}, "electron_density_of_states_mass_mₑ": 1.1, "effective_density_of_conduction_states_at_300_K_per_cm3": 3e+19, "conduction_bottom_at": "zone-boundary point k = (0.5, 0.5, 0)", "distance_to_the_next_conduction_band_eV": 0.46, "hole_mass_mₑ": 0.57, "hole_masses_by_direction_mₑ": {"in the ab plane": 0.46, "along c": 1.1}, "hole_density_of_states_mass_mₑ": 0.6, "effective_density_of_valence_states_at_300_K_per_cm3": 1.2e+19, "valence_top_at": "Γ", "distance_to_the_next_valence_band_eV": 1.18}, "structure": {"cell": {"a": 10.733, "c": 9.138}, "sites": [["Ag", "18b", -0.0374, 0.3757, 0], ["As", "6a", 0, 0, 0.3829], ["S", "18b", 0.1159, 0.2155, 0.5026]], "relaxed_in": "r²SCAN", "starting_structure": "a calculated one from the Materials Project"}, "ground_state": {"method": "r²SCAN", "program": "dft", "energy_above_hull_meV_per_atom": 0, "magnetic_order": "none"}, "notes_on_the_results": {"notes": ["The remaining notes are on the crystal's structure and ground state.", "The crystal's relaxation moved far from the starting structure."]}, "run_times": {"this_property": ["r²SCAN single point with band energies, 2 runs (14 atoms, 54 k-points): 20 s (bands at 29 k-points) and 27 s (bands at 39 k-points) on 4 vCPUs (AMD EPYC).", "r²SCAN single point with band energies, 4 runs (14 atoms, 54 k-points): from 23 s (bands at 169 k-points) to 51 s (bands at 320 k-points) on 16 vCPUs, summing to 2.1 min.", "BoltzTraP2, band interpolation and Boltzmann transport (14 atoms, 3 bands, 454 irreducible k-points): 9 s on 4 vCPUs (Intel Xeon).", "Together these used 38 vCPU-minutes."]}}